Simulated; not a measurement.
{"formula": "C8H14O8", "space_group": "P-1", "property": "refractive index and optical absorption", "method": {"name": "r²SCAN+rVV10 by independent particles, moved to HSE06's gap, without excitons, local fields, phonons or spin–orbit coupling", "program": "dft", "known_error": "In our tests on three crystals of molecules or rare-gas atoms the refractive index was 6 to 9% too high, partly because their relaxed cells are denser than the measured ones."}, "notes": ["The onsets rest on HSE06's gap, which is too narrow in such crystals, and leave out excitons, which lower a real edge and so take back much of that error, or reverse it. In our two tests, that gap lay 0.3 and 0.4 eV above the measured edge of absorption.", "Coordinates of k are in the reciprocal axes of the conventional cell.", "The remaining notes are on the crystal's structure and ground state.", "In a crystal of molecules, the gap in r²SCAN+rVV10 was typically 35 to 45% narrower than by G₀W₀ in our tests."], "structure": {"cell": {"a": 7.716, "b": 7.961, "c": 9.113, "alpha": 95.5, "beta": 109.23, "gamma": 107.13}, "sites": [["C", "2i", 0.0595, 0.2976, 0.1344], ["C", "2i", 0.0631, 0.2694, 0.5458], ["C", "2i", 0.1157, 0.7812, 0.4121], ["C", "2i", 0.2532, 0.3437, 0.6949], ["C", "2i", 0.278, 0.9609, 0.2727], ["C", "2i", 0.2889, 0.197, 0.7853], ["C", "2i", 0.3803, 0.5056, 0.2272], ["C", "2i", 0.4219, 0.4255, 0.6407], ["H", "2i", -0.0052, 0.4018, 0.1359], ["H", "2i", 0.0177, 0.8181, 0.829], ["H", "2i", 0.0596, 0.2579, 0.0167], ["H", "2i", 0.057, 0.3737, 0.4769], ["H", "2i", 0.0639, 0.1525, 0.473], ["H", "2i", 0.2398, 0.042, 0.1865], ["H", "2i", 0.2717, 0.4605, 0.9041], ["H", "2i", 0.298, 0.8434, 0.2191], ["H", "2i", 0.3437, 0.9751, 0.768], ["H", "2i", 0.3268, 0.7133, 0.8205], ["H", "2i", 0.4105, 0.041, 0.3742], ["H", "2i", 0.3933, 0.5326, 0.5817], ["H", "2i", 0.4257, 0.3231, 0.5539], ["H", "2i", 0.4826, 0.1419, 0.0582], ["O", "2i", 0.1148, 0.9055, 0.3236], ["O", "2i", 0.2441, 0.7171, 0.4514], ["O", "2i", 0.2346, 0.479, 0.795], ["O", "2i", 0.2583, 0.3633, 0.2503], ["O", "2i", 0.2977, 0.2065, 0.9225], ["O", "2i", 0.3085, 0.0668, 0.7009], ["O", "2i", 0.3346, 0.5746, 0.1135], ["O", "2i", 0.3898, 0.8433, 0.8623]], "relaxed_in": "r²SCAN+rVV10", "starting_structure": "a measured one from the Crystallography Open Database"}, "values": {"refractive_index_at_long_wavelengths": 1.57, "electronic_permittivity": 2.46, "refractive_index_at_589_nm": 1.58, "refractive_index_at_589_nm_by_polarisation": {"at 51° from b": 1.54, "at 11° from a": 1.56, "at 40° from c": 1.63}, "birefringence_at_long_wavelengths": 0.084, "birefringence_at_589_nm": 0.088, "abbe_number": 68, "onset_of_direct_absorption_at_1_per_μm_eV": 6.88, "onset_above_band_gap_eV": 0.04, "onset_of_direct_absorption_at_10_per_μm_eV": 7.47, "direct_absorption_at_589_nm_per_μm": 0, "efficiency_of_an_ideal_solar_cell_0.5_μm_thick_by_direct_absorption_percent": 0.0}, "ground_state": {"method": "r²SCAN+rVV10", "program": "dft", "energy_above_hull_meV_per_atom": 160, "magnetic_order": "none"}, "notes_on_the_results": {"notes": ["Every transition is moved up by 1.37 eV, which makes the least direct gap 6.85 eV, as in HSE06. That is also its band gap, to within 0.02 eV.", "The transition across r²SCAN+rVV10's least direct gap, at a point near k = (0.02, −0.41, 0.5), is weak: its Kane energy 2|p|²/m is 0.08 eV, as a mean over polarisations. That is summed over the 2 transitions within about 0.03 eV of the lowest. The first transition at that point whose mean Kane energy is 1 eV or more lies 1.16 eV higher.", "Some polarisation reaches 1 per μm at 6.85 eV, and at 7.12 eV all of them do, a spread of 0.27 eV. The first polarisation lies at 30° from a and the last at 37° from b, 70° apart.", "Up to 14 eV, the mean ε₂, smoothed by 0.1 eV, has peaks of 1.8 at 8.1 eV and 2.3 at 9.7 eV.", "The remaining notes are on the crystal's structure and ground state.", "Its volume ends 9% smaller than in the measured structure from which it began. The calculation leaves out thermal and zero-point expansion."]}, "run_times": {"this_property": ["HSE06 single point with band energies (60 atoms, 12 k-points, bands at 9 k-points): 66 s on 16 vCPUs (Intel Xeon).", "r²SCAN+rVV10 single point with independent-particle optics (60 atoms, 36 k-points, 224 bands, k·p interpolation between the k-points): 28 s on 16 vCPUs (AMD EPYC).", "r²SCAN+rVV10 single point with independent-particle optics (60 atoms, 36 k-points, 1 k-point for the optics, 91 empty bands): 24 s on 16 vCPUs (Intel Xeon).", "Together these used 31 vCPU-minutes."]}}